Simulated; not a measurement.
{"material": "amorphous Hf₄₈Y₂₅La₁₈Al₉ oxide", "family": "amorphous high-κ oxides", "design": {"base": "Hf", "second": "La", "second_percent": 18, "third": "Y", "third_percent": 25, "fourth": "Al", "fourth_percent": 9, "nitrogen": 0}, "nominal_atomic_percent": {"Al": 3.28, "Hf": 17.52, "La": 6.57, "O": 63.5, "Y": 9.12}, "method": "One cell of this glass, which learned potentials quenched from the melt and DFT then relaxed. One cell's values scatter about the glass's. Springs kept the hot anions from pairing. So fast a quench leaves more disorder than a real glass has, and the composition may really crystallise or unmix. VASP then calculated the cells in r²SCAN+rVV10 at one k-point, without spin. A learned potential proposes how the ions follow a strain or a field, and directions in which it slides are pinned. That can leave one cell's modulus a fifth too high. The moduli are Voigt's averages, an upper bound. Neighbours are counted within 1.32 times the cation's usual distance to its three nearest anions, and their means are over the cations. The mean bond length averages each kind of bond's median. The formation energy is from the elements' crystals and molecules, with no correction. The electrons' responses are plain r²SCAN's. The spectrum is of independent electrons on a finer mesh, with the empty bands raised by HSE06's shift. Tauc's line is fitted where α is 30,000 to 200,000 per cm, and no gap is given where it ends well below the cells' lowest transitions. The index is at 633 nm, from ε∞ in a finite field, with that spectrum's dispersion.", "check_against_measurements": {"summary": "Against measurements on dense films and bulk glasses of oxides and oxynitrides, this method's mean error, and its root-mean-square error in a change, were: density 1% low and 5% (45 cases); Young's modulus 18% low and 21% (29 cases); index 1% high and 3% (34 cases); dielectric constant κ 3% low and 37% (76 cases); Tauc gap 13% low and 23% (31 cases, and 1 with no value). Over amorphous materials of all sorts, they were 1% high and 2% for 50 bond lengths, and 1% high and 13% for 53 coordination numbers. No formation energy or thermal conductivity was compared.", "properties": {"density": {"bar": "met", "least_change_taken_as_resolved": "12%"}, "Young's modulus": {"bar": "missed, with an error in a change of 21% (23% among films), against a bar of 11% and 64% for predicting no change", "least_change_taken_as_resolved": "26%"}, "refractive index": {"bar": "missed, with an error in a change of 4.1% among films, against a bar of 3.5% and 19% for predicting no change", "least_change_taken_as_resolved": "7%"}, "dielectric constant κ": {"bar": "missed, with an error in a change of 37% (45% among films), against a bar of 15% and 90% for predicting no change", "least_change_taken_as_resolved": "57%"}, "Tauc gap": {"bar": "missed, with an error in a change of 23%, against a bar of 9% and 39% for predicting no change", "least_change_taken_as_resolved": "26%"}, "mean bond length": {"bar": "missed, with an error in a change of 2.7% among films, against a bar of 2% and 22% for predicting no change", "least_change_taken_as_resolved": "4%"}, "mean coordination number": {"bar": "missed, with an error in a change of 13% (15% among films), against a bar of 10% and 69% for predicting no change", "least_change_taken_as_resolved": "17%"}}}, "atoms_in_the_cell": {"Al": 4, "Hf": 18, "La": 7, "O": 66, "Y": 9}, "density_g_per_cm3": 7.208, "youngs_modulus_gpa": 121.604, "mean_coordination": 6.211, "mean_bond_length_angstrom": 2.205, "formation_energy_ev_per_atom": -3.72, "bulk_modulus_gpa": 115.258, "shear_modulus_gpa": 45.918, "failures": [], "structure_from_the_learned_potential": {"cubic_cell_side_angstrom": 11.231, "positions_angstrom": {"Al": [[5.714, 1.485, 9.377], [2.03, 0.654, 7.222], [2.253, 5.866, 1.015], [9.965, 6.141, 7.575]], "Hf": [[7.092, 7.393, 1.845], [6.051, 3.047, 4.789], [10.546, 10.206, 0.709], [2.049, 6.18, 8.529], [0.247, 3.415, 8.792], [4.472, 6.931, 10.501], [10.543, 0.348, 8.966], [6.168, 8.546, 4.815], [10.338, 2.619, 5.07], [8.617, 1.632, 11.124], [2.778, 2.42, 4.179], [6.428, 10.094, 10.465], [3.476, 8.649, 2.886], [10.234, 6.466, 1.594], [2.169, 0.046, 2.027], [0.053, 9.096, 7.336], [0.272, 10.492, 4.436], [8.377, 3.933, 2.986]], "La": [[0.295, 3.077, 1.706], [1.049, 5.752, 4.505], [5.33, 1.401, 1.709], [3.185, 3.002, 10.529], [7.947, 3.232, 7.571], [8.311, 0.113, 3.557], [4.902, 0.075, 6.27]], "O": [[3.084, 5.376, 10.722], [4.13, 6.286, 8.223], [7.077, 2.055, 3.257], [6.549, 0.071, 8.66], [3.161, 7.36, 1.312], [4.58, 2.569, 8.629], [8.325, 3.299, 0.986], [3.92, 10.475, 1.884], [10.539, 9.04, 5.43], [10.12, 0.649, 5.1], [0.554, 5.677, 0.699], [3.26, 10.968, 8.059], [9.914, 7.854, 8.155], [7.094, 2.545, 9.855], [5.427, 8.865, 6.895], [0.919, 3.355, 4.474], [10.994, 7.312, 3.179], [8.448, 3.541, 5.054], [2.79, 1.978, 1.925], [8.407, 5.579, 8.175], [2.381, 5.643, 6.498], [6.085, 4.397, 6.63], [9.306, 10.761, 10.365], [1.397, 0.883, 3.745], [6.385, 4.491, 3.325], [10.311, 4.71, 2.729], [7.731, 8.747, 3.384], [5.102, 3.314, 0.538], [1.292, 10.582, 0.377], [4.864, 0.518, 10.624], [1.705, 9.635, 3.184], [2.836, 1.834, 6.15], [5.398, 7.834, 2.946], [2.601, 7.737, 9.77], [1.218, 10.628, 6.266], [6.514, 1.798, 6.273], [7.712, 7.84, 6.103], [4.791, 8.962, 10.543], [2.542, 4.82, 2.426], [4.056, 3.943, 4.757], [4.261, 9.462, 4.67], [9.706, 2.191, 9.401], [10.322, 10.36, 2.677], [10.353, 1.116, 0.791], [7.228, 8.791, 9.1], [0.025, 5.475, 8.628], [10.343, 3.192, 7.033], [6.21, 6.188, 9.716], [10.213, 8.247, 0.402], [8.365, 6.2, 2.946], [10.351, 6.064, 5.886], [4.637, 1.526, 4.123], [7.267, 0.331, 0.671], [5.287, 6.725, 5.331], [6.948, 10.456, 5.293], [9.719, 10.687, 7.507], [1.562, 7.856, 7.351], [0.811, 3.06, 10.681], [2.182, 4.016, 8.546], [0.622, 10.061, 9.073], [5.603, 6.191, 1.009], [7.398, 8.751, 0.455], [9.725, 2.313, 3.152], [2.883, 7.168, 4.126], [0.925, 1.485, 8.302], [8.411, 6.142, 0.462]], "Y": [[9.264, 7.451, 4.575], [7.72, 9.784, 7.296], [4.528, 5.666, 3.247], [3.885, 4.04, 7.052], [8.648, 7.554, 10.058], [6.757, 4.565, 11.119], [6.36, 6.524, 7.438], [2.8, 9.876, 9.897], [3.535, 7.756, 6.207]]}}, "structure_relaxed_by_dft": {"cubic_cell_side_angstrom": 11.231, "positions_angstrom": {"Al": [[5.719, 1.484, 9.371], [2.028, 0.641, 7.223], [2.248, 5.88, 1.01], [9.966, 6.142, 7.576]], "Hf": [[7.087, 7.39, 1.839], [6.056, 3.052, 4.793], [10.535, 10.205, 0.711], [2.041, 6.18, 8.526], [0.251, 3.416, 8.793], [4.47, 6.933, 10.497], [10.551, 0.355, 8.979], [6.168, 8.538, 4.815], [10.347, 2.618, 5.07], [8.618, 1.635, 11.131], [2.783, 2.404, 4.184], [6.423, 10.094, 10.456], [3.482, 8.654, 2.883], [10.236, 6.483, 1.584], [2.164, 0.04, 2.025], [0.046, 9.105, 7.337], [0.273, 10.479, 4.432], [8.382, 3.945, 2.992]], "La": [[0.298, 3.096, 1.707], [1.05, 5.757, 4.5], [5.336, 1.402, 1.711], [3.193, 2.993, 10.528], [7.954, 3.22, 7.569], [8.313, 0.122, 3.565], [4.904, 0.063, 6.27]], "O": [[3.091, 5.372, 10.734], [4.132, 6.291, 8.235], [7.083, 2.061, 3.246], [6.556, 0.074, 8.658], [3.16, 7.375, 1.3], [4.589, 2.574, 8.626], [8.339, 3.309, 0.987], [3.923, 10.478, 1.883], [10.51, 9.052, 5.442], [10.127, 0.65, 5.096], [0.548, 5.685, 0.688], [3.265, 10.963, 8.065], [9.907, 7.854, 8.155], [7.102, 2.536, 9.857], [5.431, 8.872, 6.888], [0.929, 3.348, 4.48], [10.989, 7.334, 3.174], [8.444, 3.534, 5.054], [2.785, 1.975, 1.919], [8.413, 5.562, 8.182], [2.387, 5.645, 6.5], [6.089, 4.392, 6.616], [9.304, 10.776, 10.372], [1.408, 0.873, 3.754], [6.383, 4.493, 3.325], [10.319, 4.733, 2.744], [7.728, 8.742, 3.371], [5.111, 3.315, 0.542], [1.281, 10.574, 0.378], [4.854, 0.525, 10.617], [1.708, 9.637, 3.178], [2.839, 1.812, 6.15], [5.394, 7.827, 2.946], [2.592, 7.731, 9.771], [1.22, 10.614, 6.262], [6.517, 1.795, 6.277], [7.703, 7.826, 6.101], [4.791, 8.953, 10.523], [2.522, 4.838, 2.428], [4.055, 3.938, 4.757], [4.262, 9.462, 4.664], [9.719, 2.204, 9.418], [10.314, 10.346, 2.684], [10.349, 1.111, 0.814], [7.231, 8.801, 9.097], [0.019, 5.477, 8.632], [10.342, 3.183, 7.032], [6.237, 6.214, 9.721], [10.192, 8.247, 0.394], [8.35, 6.196, 2.955], [10.351, 6.067, 5.885], [4.646, 1.525, 4.125], [7.268, 0.323, 0.677], [5.276, 6.722, 5.333], [6.955, 10.446, 5.29], [9.725, 10.696, 7.518], [1.554, 7.851, 7.347], [0.82, 3.049, 10.679], [2.181, 4.021, 8.542], [0.636, 10.072, 9.061], [5.595, 6.193, 1.004], [7.38, 8.747, 0.446], [9.733, 2.328, 3.157], [2.88, 7.177, 4.127], [0.932, 1.489, 8.295], [8.408, 6.138, 0.478]], "Y": [[9.261, 7.455, 4.573], [7.736, 9.774, 7.291], [4.52, 5.665, 3.26], [3.879, 4.034, 7.049], [8.626, 7.533, 10.046], [6.761, 4.569, 11.116], [6.36, 6.506, 7.432], [2.8, 9.873, 9.903], [3.53, 7.763, 6.216]]}}, "run_times": ["melt and quench on the learned potential PET-MAD-S 1.6, 6 runs (96 to 104 atoms): 8,599 to 12,094 s each on 4 vCPUs (AMD EPYC).", "r²SCAN+rVV10 relaxation in VASP, 6 runs (96 to 104 atoms): 368 to 1,768 s each on 16 vCPUs (AMD EPYC, Intel Xeon).", "r²SCAN response to a field in VASP, 4 runs (96 to 104 atoms): 1,488 to 1,827 s each on 16 vCPUs (Intel Xeon).", "r²SCAN+rVV10 force constants in VASP, 4 runs (96 to 104 atoms): 709 to 1,317 s each on 16 vCPUs (AMD EPYC, Intel Xeon).", "r²SCAN+rVV10 elastic constants in VASP, 6 runs (96 to 104 atoms): 1,136 to 2,473 s each on 16 vCPUs (AMD EPYC, Intel Xeon).", "HSE06 levels in VASP, 4 runs (96 to 104 atoms): 288 to 419 s each on 16 vCPUs (AMD EPYC, Intel Xeon).", "r²SCAN optical spectrum in VASP, 4 runs (96 to 104 atoms): 702 to 1,317 s each on 16 vCPUs (AMD EPYC, Intel Xeon)."]}